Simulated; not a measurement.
{"formula": "Y6Ge2As3Te", "space_group": "C2/m", "property": "optical response and colour of a metal", "method": {"name": "r²SCAN+rVV10", "program": "dft", "known_error": "In our tests on 21 metals, its reflectance near 633 nm missed the measured one by 4 percentage points in the median, but by 19 to 28 in copper, TiN and AuAl₂, and in an earlier test by 38 in VN."}, "notes": ["The spectrum is that of independent particles, without local fields or spin–orbit coupling. The free electrons' damping isn't calculated, but taken as 0.1 eV. The transitions between bands are smeared by 0.1 eV, and their lifetimes, which would smooth peaks and dips, are left out.", "A reflectance is a flat surface's at normal incidence, and the colour is that of its mirror reflection in daylight. They and ε are means over polarisations. The film is free-standing and has that mean ε, and the sunlight is AM1.5G. The sphere is far smaller than the wavelength, and a value for a range is a mean over photon energy. The dip is the lowest clear local minimum from 390 to 750 nm, and its place is only rough.", "The lowest plasmon is taken as the first energy at which ε₁ rises through zero with an ε₂ under 2, or under 5 if that zero is sharp. The strongest peak of energy loss can lie far higher. Over 8 eV ε₁ often grazes zero, so the plasmon can be many eV wide, and another zero could have counted. Its energy hasn't been tested against measurement."], "structure": {"cell": {"a": 18.191, "b": 4.094, "c": 8.441, "beta": 103.71}, "sites": [["Y", "4i", 0.1674, 0, 0.0871], ["Y", "4i", 0.1733, 0, 0.5865], ["Y", "4i", 0.4982, 0, 0.2311], ["Ge", "4i", 0.3333, 0, 0.1665], ["As", "2a", 0, 0, 0], ["As", "4i", 0.3367, 0, 0.6657], ["Te", "2c", 0, 0, 0.5]], "relaxed_in": "r²SCAN+rVV10", "starting_structure": "a calculated one from the Alexandria database"}, "values": {"unscreened_plasma_energy_of_free_electrons_eV": 2.54, "least_unscreened_plasma_energy_over_polarisations_eV": 2.06, "polarisation_of_plasmon_and_onset": "in the direction in which the crystal conducts best", "lowest_plasmon_eV": 15.94, "interband_onset_eV": null, "reflectance_percent": {"450 nm": 33, "550 nm": 31, "633 nm": 34, "650 nm": 34}, "permittivity_at_633_nm": {"ε1": 4.6, "ε2": 8.9}, "dip_in_reflectance": {"wavelength_nm": 550, "reflectance_percent": 31}, "interband_ε2": {"0.5 eV": 28, "0.75 eV": 19, "1 eV": 14, "1.25 eV": 11, "1.5 eV": 10, "2 eV": 8.6, "3 eV": 9.0, "5 eV": 9.0}, "colour_CIELAB": {"L*": 63, "a*": 2, "b*": -2, "C*": 3}, "sunlight_absorbed_by_an_opaque_piece_percent": 60, "daylight_through_a_10_nm_film_percent": 47, "width_of_hyperbolic_range_eV": 0.0, "absorption_of_a_small_sphere_in_water_um2_per_um3": {"400 to 700 nm": 14, "700 to 1350 nm": 9.3}, "mean_interband_ε2_from_800_to_2500_nm": 15}, "ground_state": {"method": "r²SCAN+rVV10", "program": "dft", "energy_above_hull_meV_per_atom": 62, "magnetic_order": "none"}, "notes_on_the_results": {"notes": ["The free electrons' plasma energy is 2.54 eV (3.2 along b, 2.2 at 42° from c and 2.1 at 29° from a). The plasmon is given for light polarised in the direction in which the crystal conducts best. That polarisation's ε₁ first rises through zero at 1.28 eV, but with an ε₂ of 9.0 that is too damped to count as a plasmon. The lowest zero that is sharp, or has little loss, is the plasmon at 15.94 eV.", "Up to 8 eV, the mean ε₂ of the transitions between bands has a local peak of 9.7 at 3.4 eV. For light polarised in the direction in which the crystal conducts best, the ε₂ of the transitions between bands is already over 1 at 0.3 eV, the lowest energy that is looked at, so no onset is given. A clear window, in which it stays under 1 just above the plasmon, is looked for only where the plasmon lies under 5 eV.", "At 633 nm, depending on the polarisation, the reflectance runs from 31 to 38%, a contrast of 7 points.", "The absorption of a small sphere of it in water has no strong, clear peak between 0.5 and 5 eV, but rises to 45 μm² per μm³ by 5 eV. The sphere's plasmon needs ε₁ near −3.5 and a small ε₂.", "From 0.43 eV to 1.28 eV, ε₁ is negative for one polarisation and positive for another, and that is the widest of several such stretches. But to count as hyperbolic it has to be larger in size than ε₂ in both, and no such range is 0.05 eV wide. Within that stretch it comes nearest at 1.07 eV, where ε is −5.7 + 12i along b and 6.5 + 13i at 35° from c."]}, "run_times": {"this_property": ["r²SCAN+rVV10 single point with independent-particle optics (12 atoms, 225 k-points, 193 bands, k·p interpolation between the k-points): 59 s on 16 vCPUs (AMD EPYC)."]}}